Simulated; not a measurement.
{"film": "amorphous In–Ga oxide (In:Ga = 2:1)", "defect": "one H in an oxygen vacancy", "method": "Plane-wave PAW DFT in VASP 6.6.1, with the potentials In_d, Ga_d_GW, Zn, O and H, at 450 eV, in a periodic amorphous cell of about 72 metal atoms, made self-consistent at the one k-point (¼, ¼, ¼). Each run begins with a rough one in PBEsol, which in a charged cell gives a BRMIX warning, as it starts from neutral atoms. Every run is a single point at a structure that r²SCAN relaxed in our DFT code, in a cell that a learned potential had quenched. A defect's structure is a minimum from a search about one site. It needn't be the lowest there, nor its charge the stable one. The cell has one defect for about 100 O, and a uniform background cancels any charge. Its O are matched to the perfect film's by the least movement, which also names any vacant site, and a distance from the defect is from the nearest of that site and its H. r²SCAN and LAK are meta-GGAs, and HSE06 is a screened hybrid. A quadrupole coupling, as NMR sees it, is C_Q = eQV_zz/h, where V_zz is the largest principal value in size of the electric field gradient at the nucleus, with the atoms at rest and no spin. η is that tensor's asymmetry, from 0 to 1, and near 1 the sign of C_Q means little. Q is 2.85783 for ²H, −25.58 for ¹⁷O, 772 for ¹¹⁵In, 107 for ⁷¹Ga and 122 for ⁶⁷Zn, in mb (Pyykkö, Mol. Phys. 116, 1328, 2018), the last good to 8%. The cores are frozen, so their polarisation is left out. The atoms described are any H, any hydroxyl's O, the nearest metal to any H on metal and, where electrons are trapped, the nearby metal or pair of metals whose spheres gain most s electrons in r²SCAN. Beside an H, those must also match the metals that hold the electrons in our DFT code. If that leaves no O or no metal, the most changed one is added, which is that within 4 Å whose 1s level the defect moves most, up or down. In, Ga and Zn count as bonded to O within 2.65, 2.35 and 2.5 Å, and to H within 2.45, 2.2 and 2.25, and H to O within 1.3.", "film's_making": "The film is modelled by 8 cubic, periodic and stoichiometric cells of 180 atoms, with no surface and no hydrogen of their own. A learned potential cooled each from a melt, at 10 K/ps from 1,900 to 700 K, at no pressure. r²SCAN relaxed the cells to zero pressure, though a cube keeps a shear stress of about 1 GPa, and aged them: it put a vacancy (neutral, and +2) or a proton at each O, or a hydride beside each metal atom, relaxed, undid that and relaxed again, and kept any form that was over 0.04 eV lower with no O–O or metal–metal bond. A wider search can still find lower ones. A sputtered or ALD film isn't made so, and its structure may differ.", "known_errors": "Against PySCF's r²SCAN with all electrons in 11 small molecules, the gradients at In, Ga and Zn were on average 10 to 12% too small with the usual potentials, and 2 to 4% with semicore ones, which free the next s and p shells. With either they were about 4% too small at O, and 3% too large at H. In four cells of amorphous InGaZnO₄, semicore potentials raised In's by 10%, Ga's by 9% and Zn's by 4%. No value here is corrected for that. In five defects' cells with the usual potentials, a cutoff of 600 eV or four k-points moved an element's in r²SCAN by under 1% on average. No larger cell was tried, and no second code has repeated a film.", "lab_check": "Against seven measured couplings of Zn, Ga and O in crystalline oxides and hydroxides, r²SCAN's median miss was 20%, which misses our bar of 15%, LAK's 20% and HSE06's 18%. r²SCAN's were 20 to 26% too small at three Ga, 43% at the one Zn, and up to 17% too large at three O. With semicore potentials, which we tried afterwards, its median miss was 18%. We found none at In or H, or in a film.", "series": "Quadrupole couplings: single H atoms in oxygen vacancies in amorphous In–Ga oxide (In:Ga = 2:1)", "cell": {"name": "cell 7, site 147", "atoms_with_no_defect": "In48 Ga24 O108", "side_Å": 13.21, "film's_density_g/cm³": 6.44}, "charge": "+1", "hydrogen_is": "H on metal", "metals_about_the_vacant_site_in_the_perfect_film": "In2Ga", "atoms_within_4_Å_of_the_defect_or_described_below,_by_their_numbers_in_this_cell,_xyz_in_Å": "the vacant site: 0.28 -0.16 0.12; H 179: 0.00 0.00 0.00; Ga 48: -0.69 1.25 0.84; In 6: 0.35 0.28 -1.98; In 10: 1.77 -1.46 1.48; O 120: -1.16 -0.04 2.21; O 116: -0.21 -2.46 1.16; O 130: -0.36 2.18 -1.35; O 144: 2.46 0.86 -1.28; O 78: 2.00 -2.30 -0.44; O 176: -0.41 -1.63 -2.26; O 118: 0.65 2.48 1.18; O 153: 2.15 0.39 2.31; Ga 55: -1.86 -1.70 1.63; In 12: -0.02 -3.06 -0.81; O 99: -2.97 -0.93 0.32; O 174: -2.32 2.06 0.86; In 4: 2.75 1.78 0.84; O 141: -1.30 0.80 -3.40", "nuclei": [{"nucleus": "²H of atom 179", "is": "an H on metal", "neighbours_(and_how_many_O_each_metal_has)": "Ga at 1.66 Å (3 O), In at 2.03 Å (5 O); nearest O at 2.50 and 2.59 Å", "C_Q_MHz": {"r²SCAN": 0.055, "LAK": 0.057, "HSE06": 0.057}, "η": {"r²SCAN": 0.46, "LAK": 0.47, "HSE06": 0.45}}, {"nucleus": "¹⁷O of atom 78", "is": "the most changed O within 4 Å", "neighbours_(and_how_many_O_each_metal_has)": "Ga at 1.96 Å (5 O), In at 2.11 Å (5 O), In at 2.19 Å (5 O)", "from_the_defect_Å": 2.8, "in_the_perfect_film": "Ga at 1.92 Å (5 O), In at 2.12 Å (6 O), In at 2.17 Å (5 O)", "moved_from_there_Å": 0.15, "in_the_perfect_film_in_r²SCAN": {"C_Q_MHz": 4.48, "η": 0.6}, "C_Q_MHz": {"r²SCAN": 4.33, "LAK": 3.99, "HSE06": 4.57}, "η": {"r²SCAN": 0.22, "LAK": 0.23, "HSE06": 0.22}}, {"nucleus": "⁷¹Ga of atom 48", "is": "the nearest metal to an H on metal", "neighbours": "O at 1.82, 1.86 and 1.94 Å; H at 1.66 Å; nearest metal In at 3.16 Å", "from_the_defect_Å": 1.66, "in_the_perfect_film": "O at 1.83, 1.83, 1.87 and 1.94 Å; nearest metal In at 3.20 Å", "moved_from_there_Å": 0.12, "in_the_perfect_film_in_r²SCAN": {"C_Q_MHz": 29.4, "η": 0.76}, "C_Q_MHz": {"r²SCAN": 23.9, "LAK": 24.1, "HSE06": 24.6}, "η": {"r²SCAN": 0.61, "LAK": 0.61, "HSE06": 0.61}}], "other_atoms_within_4_Å": {"columns": "the atom (and its neighbours), its distance from the defect in Å, C_Q in MHz in the perfect film in r²SCAN, the same here in r²SCAN, LAK and HSE06, and η here in r²SCAN", "rows": ["In 6 (5 O and 1 H, was 6 O) 2.03 268 182 180 191 0.68", "In 10 (5 O, was 6 O) 2.40 -188 -209 -208 -224 0.73", "O 120 (Ga3) 2.49 5.41 5.59 5.27 5.78 0.48", "O 116 (In3Ga) 2.58 3.15 1.74 1.62 1.81 0.77", "O 130 (In2Ga) 2.59 3.40 2.91 2.70 3.09 0.29", "O 144 (In3Ga) 2.78 3.18 2.45 2.34 2.53 0.59", "O 176 (In2Ga) 2.82 5.50 5.74 5.23 6.03 0.29", "O 118 (In3Ga) 2.83 3.64 3.72 3.59 3.78 0.74", "O 153 (In3) 2.94 6.00 6.30 5.86 6.60 0.69", "Ga 55 (4 O) 3.00 -15.4 -18.0 -18.1 -19.0 0.58", "In 12 (5 O) 3.05 -144 -178 -178 -186 0.41", "O 99 (InGa2) 3.13 5.68 5.36 4.96 5.62 0.59", "O 174 (InGa2) 3.22 5.00 4.67 4.30 4.90 0.51", "In 4 (6 O) 3.23 303 285 283 299 0.86", "O 141 (In3Ga) 3.73 1.95 1.93 1.82 2.03 0.38"]}, "run_times": ["r²SCAN ground state, with core levels and field gradients, in VASP, 2 runs (180 atoms): 745 to 890 s each on 16 vCPUs (AMD EPYC).", "LAK ground state, with core levels and field gradients, in VASP (180 atoms): 860 s on 16 vCPUs (AMD EPYC).", "HSE06 ground state, with core levels and field gradients, in VASP (180 atoms): 2,171 s on 16 vCPUs (AMD EPYC)."]}